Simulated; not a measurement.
{"formula": "W", "space_group": "Pm-3n", "property": "dilute substitutional solute", "of": {"solute": "Zr"}, "method": {"name": "r²SCAN supercell, relaxed in a fixed cell and corrected for its strain", "program": "dft", "known_error": "In pure non-magnetic metals, plain r²SCAN missed 22 measured heats of solution by 0.13 eV on average and up to 0.5, 32 changes of volume by 0.6 Å³ and up to 3.8, with transition metals' the worst, and 18 bindings with a vacancy by 0.07 eV and up to 0.2, and all three heats at saturation were 0.3 to 0.7 eV too high."}, "notes": ["One atom of Zr took the place of one of W in a supercell of 64 atoms that repeats every 10.1 Å, and the atoms were relaxed in the fixed cell. Each of two unlike sites was calculated.", "No site between the atoms was calculated. Each relaxation kept its starting symmetry, so a lower form with less would have been missed. Zero-point motion and the entropy of vibrations are left out.", "An element's sites are numbered in the order in which the structure lists them.", "The values leave out spin–orbit coupling.", "The remaining notes are on the crystal's structure and ground state.", "A real form can lie above another if it is made at high pressure or temperature. DFT can also misrank two forms, as r²SCAN puts rutile above anatase, and hcp Co above bcc."], "structure": {"cell": {"a": 5.054}, "sites": [["W", "2a", 0, 0, 0], ["W", "6c", 0.25, 0, 0.5]], "relaxed_in": "r²SCAN", "starting_structure": "a calculated one from the Open Quantum Materials Database"}, "values": {"replaces": "W", "site": ["W", "6c", 0.25, 0, 0.5], "heat_of_solution_from_its_element_eV": 0.51, "the_same_with_the_replaced_atom_put_in_its_reference_form_eV": 0.4, "heat_of_solution_at_saturation_eV": null, "change_of_volume_Å3_per_solute_atom": 4.4, "strongest_binding_with_a_neighbouring_vacancy_that_is_not_rare_eV": 0.76}, "ground_state": {"method": "r²SCAN", "program": "dft", "energy_above_hull_meV_per_atom": 111, "magnetic_order": "none"}, "notes_on_the_results": {"notes": ["Its heat of solution on W2 is 0.40 eV, counted from ω-Zr (space group P6/mmm, lower in r²SCAN than its usual form). It would be 1.16 eV on W1. At saturation the heat on W2 is 0.80 eV, with a chemical potential, counted from the element at 0 K, of −0.40 eV for Zr, in equilibrium with solid ZrW₂ from the Materials Project. The higher that is, the less dissolves. The heats in these notes put the replaced atom in its element's reference form, which by this method lies 110 meV per atom below the host. That lowers them by as much, or by more where a compound sets one. The heat at saturation isn't settled for this form of the host, and is only for information.", "Relaxing moves the nearest atoms: 6 W by 0.05 Å outwards on average. By the cell's stress and the host's bulk modulus, each atom of Zr would swell the crystal by 4.4 Å³, or 28% of a mean atom's volume. For the fixed cell's strain, 0.01 eV has been taken off its energy there. The Zr has next to no moment.", "Its binding energy with a vacancy of W2 at 2.53 Å is 0.76 eV, so they attract. There the Zr, which is on W2, moves 0.28 Å towards the empty site. With other neighbours it is 0.20 eV for W1 at 2.83 Å. Each is counted from the solute and the vacancy in cells of their own, with every cell corrected for its strain. A lone vacancy takes 3.74 eV on W2 and 4.17 eV on W1. A kind that takes over 0.3 eV more than the cheapest is rare, and its binding doesn't count.", "The remaining notes are on the crystal's structure and ground state.", "The crystal lies 111 meV per atom above another structure of this formula, a measured one (COD 9006486) in space group Im-3m."]}, "run_times": {"this_property": ["Choice of a supercell: 2 s on 16 vCPUs (AMD EPYC).", "r²SCAN single point, 3 runs (8 atoms, 1,024 k-points): 7 to 11 s each on 4 vCPUs (AMD EPYC), summing to 27 s.", "r²SCAN single point, 14 runs: from 31 s (64 atoms, 3×3×3 k-mesh, spin-polarised) to 5.1 min (63 atoms, 128 k-points) on 16 vCPUs (AMD EPYC), summing to 28 min.", "r²SCAN relaxation in a fixed cell, 12 runs (3×3×3 k-mesh): from 20 s (64 atoms, 3 steps) to 2.9 min (63 atoms, 7 steps) on 16 vCPUs, summing to 14 min.", "Together these used 11 vCPU-hours.", "Its runs, timed or not, include those on the perfect crystal, but not any shared ones behind its elements' energies and its competing phases."]}}